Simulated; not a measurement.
{"formula": "CdSc2Se4", "space_group": "Fd-3m", "property": "point defect", "of": {"defect": "Li on Cd's site"}, "method": {"name": "HSE06 supercell at one k-point, with the atoms held where r²SCAN+rVV10 left them after a search in PBEsol, and corrected for its size", "program": "VASP 6.6.1, with our DFT code for the band gap and the permittivities, and pydefect 0.10.1 for the correction"}, "notes": ["Charges from +1 to −1 were calculated, in a supercell of 56 atoms whose images lie 11.2 Å apart. There, at one mean-value k-point, away from Γ, VASP relaxed nine defect structures with PBEsol, and then, with r²SCAN+rVV10, the best at each charge that the defect held. A relaxation stops, often at its first step in the second functional, once it is predicted to gain under 4 meV more in the first or 8 meV in the second, and that gain is counted. One that runs out of steps may have up to 50 meV left. The size correction (after Kumagai and Oba) uses a static permittivity of 15.5.", "Only the nearest neighbours are listed, so longer bonds may be left out.", "A shallow level's depth isn't the hybrid's own, since the model takes its mass and permittivity from the study in r²SCAN."], "caution": "Some of these results are doubtful; see the notes after them.", "values": {"host_band_gap_eV": 1.36, "stable_charges": [0, -1], "transition_levels": [{"charges": "0/-1", "above_valence_band_eV": 0.04, "below_conduction_band_eV": 1.31, "kind": "shallow acceptor"}]}, "structure": {"origin_choice": 2, "cell": {"a": 11.229}, "sites": [["Cd", "8a", 0.125, 0.125, 0.125], ["Sc", "16d", 0.5, 0.5, 0.5], ["Se", "32e", 0.2596, 0.2596, 0.2596]], "relaxed_in": "r²SCAN+rVV10", "starting_structure": "a calculated one from the Materials Project"}, "ground_state": {"method": "r²SCAN+rVV10", "program": "our DFT code", "energy_above_hull_meV_per_atom": 0, "magnetic_order": "none"}, "notes_on_the_results": {"notes": ["VASP then ran HSE06 on three of the defect's structures and on the perfect cell, with the atoms held. Those are the states that were stable in r²SCAN or might become so, and the hybrid hasn't tested any other charge. The valence-band top is the perfect cell's highest level, moved by r²SCAN's step from its k-point to the true top, and the gap of 1.4 eV is HSE06's by our DFT code.", "As the Fermi level rises through the gap, the defect's charge goes from 0 to −1. (0/−1) is shallow: no deeper state of its hole was found, and a hydrogen-like model with a calculated band mass of 0.78 free-electron masses binds it by roughly 0.044 eV. No positive state was found to be stable in the gap (though the crossing (+1/−1) lies only 0.01 eV inside the valence band).", "Counting from the valence-band top, the study from r²SCAN+rVV10's energies, in the same gap, has (0/−1) shallow, about 0.044 eV from the valence-band top by a hydrogen-like model.", "At a charge of −1, it has 4 Se at 2.56 to 2.59 Å, where Cd had 4 Se at 2.62 Å.", "In HSE06 some of the charge is in a band at a charge of 0, so that state is left out.", "These further numbers aren't settled. A state at a charge of 0 isn't counted, since some of the charge is in a band. If it is counted, then by HSE06's own states, at +1, 0 and −1, (0/−1) lies 0.07 eV above the valence-band top. The energy of so spread a hole depends on the cell. At its one k-point, the perfect crystal's highest filled level lies 0.14 eV below the valence-band top, and the hole gains up to 0.09 eV by exchange with itself.", "The remaining notes are on the crystal's structure and ground state.", "At its size, the gap in r²SCAN+rVV10 is typically 20 to 40% too narrow, by our tests, and can be under half the real one."], "on_the_method": {"known_error": "Only two deep acceptors' levels were checked, which were 0.06 and 0.13 eV deeper than measured."}}, "run_times": {"this_property": ["Our DFT code, r²SCAN single point, 2 runs (14 atoms): 6 s (3×3×3 k-mesh) and 10 s (5×5×5 k-mesh) on 4 vCPUs (AMD EPYC).", "Our DFT code, r²SCAN single point with band energies, 2 runs (14 atoms, 4×4×4 k-mesh): 10 s (bands at 2 k-points) and 20 s (bands at 32 k-points) on 4 vCPUs (AMD EPYC).", "Our DFT code, HSE06 single point (14 atoms, 4×4×4 k-mesh): 33 s on 16 vCPUs (AMD EPYC 9R45).", "Our DFT code, r²SCAN single point with band energies (14 atoms, 4×4×4 k-mesh, bands at 4 k-points): 5 s on 4 vCPUs (AMD EPYC 9R45).", "Our DFT code, r²SCAN DFPT Γ-point phonons, permittivity and Born charges with their ground state (14 atoms, 4×4×4 k-mesh, 6×6×6 k-mesh for the density and further k-points of its own for the field's response): 2.4 min on 4 vCPUs (Intel Xeon 6975P-C).", "pydefect, finite-size charge corrections, 10 runs: 1 to 2 s each on 4 vCPUs, summing to 18 s.", "Its runs, timed or not, include those on the perfect crystal, and the semilocal search for the defect's structures."]}}